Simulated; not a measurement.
{"formula": "LaVO4", "space_group": "P4/nbm", "property": "Seebeck coefficient against doping and temperature", "of": {"carriers": "holes"}, "method": {"name": "Boltzmann equation at a constant relaxation time, on r²SCAN's bands with spin–orbit coupling", "program": "The DFT code and BoltzTraP2 26.3.1", "known_error": "In our only tests with gaps over 1 eV in r²SCAN, on three oxides and TiCoSb, whose gaps reach 2.2 eV, it fell short of all 14 measured coefficients, typically by a third."}, "notes": ["BoltzTraP2 interpolated the bands from 361 k-points that symmetry leaves distinct, and misses further points near the edges by about 1 meV.", "Each mass is that of one parabolic band with as many holes and the same conductivity or Seebeck coefficient.", "While one sign of carrier conducts, the coefficient depends on how the relaxation time changes with energy, and not on its length. The second set of values has scattering in proportion to the density of states, which in doped crystals missed measurements by more, nearly always falling short, and sometimes had the wrong sign.", "Doping only moves the Fermi level in the static crystal's bands, which is crude at 10²¹ per cm³. Phonon drag and polarons are left out, and whether the crystal can be so doped or so heated isn't calculated.", "The remaining notes are on the crystal's structure and ground state.", "In our tests on thirteen oxides of pentavalent V, the gap in r²SCAN was from 13% narrower than the measured one to 30% wider, and more often wider."], "caution": "Some of these results are doubtful; see the notes after them.", "values": {"net_doping_per_cm3": [1e+18, 1e+19, 1e+20, 1e+21], "seebeck_coefficient_microvolt_per_K": {"300 K": [768, 570, 373, 185], "600 K": [843, 645, 446, 250], "900 K": [872, 674, 476, 277]}, "seebeck_coefficient_with_scattering_by_density_of_states_microvolt_per_K": {"300 K": [695, 497, 304, 140], "600 K": [806, 608, 411, 222], "900 K": [859, 661, 463, 269]}, "seebeck_coefficient_by_axis_microvolt_per_K": {"a": {"300 K": [769, 571, 374, 186], "600 K": [842, 644, 446, 249], "900 K": [871, 672, 474, 275]}, "c": {"300 K": [713, 516, 320, 152], "600 K": [880, 683, 486, 303], "900 K": [953, 756, 558, 363]}}, "conductivity_over_relaxation_time_1e18_per_ohm_m_s": {"300 K": [0.0089, 0.089, 0.88, 8.5], "600 K": [0.0078, 0.077, 0.77, 7.6], "900 K": [0.0068, 0.068, 0.68, 6.7]}, "conductivity_over_relaxation_time_by_axis_1e18_per_ohm_m_s": {"a": {"300 K": [0.013, 0.13, 1.3, 13], "600 K": [0.011, 0.11, 1.1, 11], "900 K": [0.01, 0.1, 1.0, 9.8]}, "c": {"300 K": [0.0005, 0.005, 0.048, 0.36], "600 K": [0.0004, 0.004, 0.039, 0.38], "900 K": [0.00047, 0.0047, 0.047, 0.48]}}, "fermi_level_below_the_valence_band_top_eV": {"300 K": [-0.16, -0.1, -0.04, 0.03], "600 K": [-0.38, -0.26, -0.14, -0.02], "900 K": [-0.62, -0.44, -0.27, -0.08]}, "conductivity_mass_in_electron_masses": {"300 K": [3.2, 3.2, 3.2, 3.3], "600 K": [3.6, 3.6, 3.6, 3.7], "900 K": [4.1, 4.1, 4.1, 4.2]}, "seebeck_mass_in_electron_masses": {"300 K": [8.4, 8.4, 8.4, 8.4], "600 K": [7.5, 7.5, 7.5, 7.3], "900 K": [6.3, 6.3, 6.3, 6.1]}, "highest_power_factor_over_relaxation_time_1e10_W_per_m_K2_s": {"300 K": 29, "600 K": 47, "900 K": 51}, "doping_at_that_power_factor_per_cm3": {"300 K": 1e+21, "600 K": 1e+21, "900 K": 1e+21}, "seebeck_coefficient_at_that_power_factor_microvolt_per_K": {"300 K": 185, "600 K": 250, "900 K": 277}, "gap_of_these_bands_eV": 2.92}, "structure": {"origin_choice": 2, "cell": {"a": 5.789, "c": 4.788}, "sites": [["La", "2a", 0.25, 0.25, 0], ["V", "2d", 0.75, 0.25, 0.5], ["O", "8m", 0.0877, 0.9123, 0.2705]], "relaxed_in": "r²SCAN", "starting_structure": "a guess, made by putting other elements into a known structure and scaling its cell"}, "ground_state": {"method": "r²SCAN", "program": "dft", "energy_above_hull_meV_per_atom": 69, "magnetic_order": "none"}, "notes_on_the_results": {"notes": ["The bands have a gap of 2.92 eV, against a gap of 2.93 eV without spin–orbit coupling. r²SCAN puts empty f bands too low and filled ones too high, so these results would be unreliable if the narrow f bands of La lay near a band edge, which this calculation doesn't tell.", "Within 0.3 eV of their top, the valence bands have maxima at Z (one valley), at Z (one valley, 0.02 eV lower), at M (one valley, 0.13 eV lower) and at A (one valley, 0.16 eV lower). Valleys with a barrier of under 15 meV between them count as one.", "The values without an axis are for grains of all orientations side by side. It can conduct under 5% as well along c as it does at best, so the coefficient there is of little use.", "The highest power factor is sought among the dopings of 10¹⁷ to 10²¹ per cm³ that give the coefficient the carriers' own sign, and leave the Fermi level within 0.5 eV of the gap. At 300, 600 and 900 K it is still rising at one of those limits.", "The remaining notes are on the crystal's structure and ground state.", "The crystal's relaxation began in space group P2/c with 12 atoms in the primitive cell, and ended within 0.03 Å of the higher symmetry of space group P4/nbm.", "The crystal lies 69 meV per atom above another structure of this formula, one from the Materials Project in space group I4_1/amd.", "Another structure of this formula, a measured one (COD 2300278) in space group P2_1/c, lies 59 meV per atom below the crystal."]}, "run_times": {"this_property": ["r²SCAN+SOC single point with band energies, 3 runs (12 atoms, 54 k-points): from 12 s (bands at 37 k-points) to 20 s (bands at 286 k-points) on 16 vCPUs (AMD EPYC), summing to 45 s.", "BoltzTraP2, band interpolation and Boltzmann transport (12 atoms, 11 bands, 361 irreducible k-points): 9 s on 4 vCPUs (AMD EPYC).", "BoltzTraP2, band interpolation and search for valleys (12 atoms, 11 bands, 361 irreducible k-points): 4 s on 4 vCPUs (AMD EPYC).", "Together these used 13 vCPU-minutes."]}}